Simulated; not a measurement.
{"formula": "SrF2", "space_group": "Fm-3m", "property": "sound speeds, the Debye temperature, and rough estimates of the thermal conductivity", "method": {"name": "Christoffel's equation for sound, starting from the crystal as relaxed in optB88-vdW", "program": "VASP 6.6.1", "run_in": "optB88-vdW", "by_quantity": ["Debye temperature, longitudinal speed of sound, transverse speed of sound: optB88-vdW, from the elastic constants"], "in_general": "The elastic constants, from strained cells in the ground state's own method, give the speeds and the Debye temperature. Cahill's model gives the conductivity of a glass, and Slack's formula a rough one for the crystal, with no scattering calculated and the anharmonicity guessed from Poisson's ratio. In our test on 51 measured crystals, with r²SCAN's elastic constants, Slack's was typically off by a factor of 2.6, either way. The ground state's own program gives the stresses. Our own scripts fit the elastic constants to them, and apply the published formulas."}, "structure": {"cell": {"a": 5.815}, "sites": [["Sr", "4a", 0, 0, 0], ["F", "8c", 0.25, 0.25, 0.25]], "relaxed_in": "optB88-vdW", "starting_structure": "a measured one from the Crystallography Open Database"}, "values": {"longitudinal_sound_speed_of_a_polycrystal_in_km/s": 5.22, "shear_sound_speed_of_a_polycrystal_in_km/s": 2.82, "Debye_mean_of_the_sound_speeds_in_km/s": 3.14, "highest_sound_speed_in_any_direction_in_km/s": 5.36, "lowest_sound_speed_in_any_direction_in_km/s": 2.7, "acoustic_impedance_of_a_polycrystal_in_MRayl": 22.2, "Debye_temperature_from_the_elastic_constants_in_K": 369, "least_lattice_thermal_conductivity_at_300_K_by_Cahill's_model_in_W/(m_K)": 0.84, "lattice_thermal_conductivity_at_300_K_by_Slack's_formula_in_W/(m_K)": 8.8}, "notes_on_the_results": {"notes": ["Sound, from the elastic constants by VASP's optB88-vdW: in a polycrystal 5.22 km/s lengthwise and 2.82 in shear, from a bulk modulus of 70.7 GPa, a shear modulus of 33.7 GPa and a density of 4.24 g/cm³. Its acoustic impedance is 22.2 MRayl.", "The three waves' speeds in km/s are 5.36, 2.70 and 2.70 along a. Over all directions they range from 2.70 to 5.36.", "Debye temperature: 369 K, from a mean speed of 3.14 km/s, which is over the single crystal's directions and weights the slowest waves most.", "Cahill's model gives 0.84 W/(m K) at 300 K for the conductivity that its lattice would have as a glass, which is roughly the least that it could have.", "Slack's formula gives 8.8 W/(m K) at 300 K, for 3 atoms in the primitive cell and a Grüneisen parameter of 1.74, which is only guessed from Poisson's ratio, 0.29. No scattering of phonons was calculated."]}, "run_times": {"this_calculation": ["The learned potential PET-OMat, finite-difference Hessian to precondition DFT's relaxation, 2 runs (3 atoms): 9 to 10 s each on 4 vCPUs (AMD EPYC).", "VASP, optB88-vdW relaxation in a fixed cell for the elastic constants, 2 runs (3 atoms, 7×7×7 k-mesh, 2 steps): 46 to 73 s each on 16 vCPUs (AMD EPYC).", "Together these used 33 vCPU-minutes."]}}